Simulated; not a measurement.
{"formula": "LaAlO3", "space_group": "R-3c", "property": "a dopant's or impurity's charge states, levels and formation energy", "of": {"defect": "Be on La's site"}, "series": ["Guests on La's site in LaAlO3 (R-3c)", "Be on La's site in different crystals"], "results": {"r²SCAN": {"method": {"name": "r²SCAN supercell at one k-point, searched from several starting structures in PBEsol, corrected for its size, and set against HSE06's band edges", "program": "VASP 6.6.1 for the supercells and the alignment of the band edges, and our DFT code for the host's permittivities, gap in HSE06 and competing phases, with our own scripts for the search, the relaxations and the size correction", "known_error": "As it's run here, 23 levels of single acceptors were 0.20 eV from measured ones on average, or 48% of their mean depth, and mostly too deep. It gave no value for 1 more, which may be the harder ones. The tests of the method as it's run here weren't blind: the calculation, and our rules for which values count, were refined after results on those cases had been seen, though nothing was fitted to them. With earlier builds and no larger supercell, a blind test missed our pass mark on 15 acceptors, whose depths were 0.20 eV from measured ones on average (75% of the mean depth), and mostly too large. Localised holes have come out as much as 0.8 eV too deep, which for Zn in Ga₂O₃ was 108% of the measured depth. Formation energies were checked only for 8 interstitial 3d metals in Si, and were 0.43 eV (16%) from measured ones on average, and mostly too low.", "formation_energies": "They are VASP's, all lowered by 0.08 eV, which is our DFT code's difference from it on single points at a charge of −1, each with its own elements. That is because VASP's PAW files here are lighter."}, "values": {"host_band_gap_in_HSE06_eV": 5.32, "stable_charges": [1, 0, -1], "transition_levels": [{"charges": "+1/0", "above_valence_band_eV": null, "below_conduction_band_eV": null}, {"charges": "0/-1", "rests_on": "the carrier's orbital in the distorted cell without it, which avoids self-interaction", "above_valence_band_eV": 0.91, "below_conduction_band_eV": 4.41, "kind": "hole localised at the defect"}], "formation_energy_with_fermi_level_at_valence_band_top_eV": {"+1": 3.79, "0": 3.97, "-1": 4.88}, "formation_energy_with_fermi_level_in_mid_gap_eV": 2.22, "growth_for_these_energies": {"favours_the_defect": "most", "chemical_potentials_from_elements_at_0_K_eV": {"Be": -4.85, "La": -8.07}, "in_equilibrium_with": ["O₂ gas at 1000 K and 1 bar", "solid BeO from the Materials Project", "solid BeAl₂O₄ from the Materials Project"]}, "unpaired_electrons": {"+1": 0, "0": 1, "-1": 0}, "capture_of_a_carrier": {"charge_before": 0, "captures": "electron", "zero_phonon_line_eV": 4.41, "relaxation_energy_eV": 1.05, "mean_phonon_energy_meV": 62, "huang_rhys_factor": 16.8, "classical_barrier_to_nonradiative_capture_eV": 2.71, "emission_peak_if_radiative_eV": 3.36, "emission_width_at_300_K_eV": 0.66}, "further_charges_may_be_stable": true}, "bader_charges": {"method": "Bader's partition of r²SCAN's density in our DFT code, on VASP's structures and spins, in units of e. They are usually much smaller than formal charges.", "by_the_cell's_charge": {"+1": {"guest": 1.76, "atom_that_it_replaces": 2.15, "nearest_neighbours": [{"element": "O", "count": 4, "mean_charge": -1.45, "in_the_perfect_crystal": -1.58}]}, "−1": {"guest": 1.75, "atom_that_it_replaces": 2.15, "nearest_neighbours": [{"element": "O", "count": 3, "mean_charge": -1.68, "in_the_perfect_crystal": -1.58}]}}}, "second_code": {"method": "Our DFT code repeated the stable states in r²SCAN as single points on VASP's structures and spins, with its own PAW files and its own energies of the elements. It then searched each for a lower electronic state, with the spin free and the atoms held. The structures, the band edges, any change in a larger supercell and any hydrogen-like estimate are taken from the first calculation, so those aren't checked. For a localised carrier only the closed shell at its structure was repeated, since its energy is taken from that.", "levels_above_valence_band": {"(0/−1)": {"VASP_eV": 0.91, "dft_eV": 0.9, "difference_as_percent_of_the_gap": -0.3}}, "formation_energy_from_the_elements_in_mid_gap": {"VASP_eV": 5.52, "dft_eV": 5.44, "difference_as_percent": -1.4}, "search_by_charge": {"+1": "It found no state more than 0.05 eV lower.", "−1": "It found no state more than 0.05 eV lower."}}}, "HSE06": {"method": {"name": "HSE06 supercell at one k-point, with the atoms relaxed from where r²SCAN left them after a search in PBEsol, and also from where the other hybrid did, and corrected for its size", "program": "Our DFT code, after the semilocal runs in VASP 6.6.1, with our own scripts for the search, the relaxations and the size correction", "known_error": "As it's run here, 22 levels of single acceptors were 0.12 eV from measured ones on average, or 29% of their mean depth. It gave no value for 2 more, which may be the harder ones. The tests of the method as it's run here weren't blind: the calculation, and our rules for which values count, were refined after results on those cases had been seen, though nothing was fitted to them. It usually binds a localised hole less deeply than the study in r²SCAN does."}, "values": {"host_band_gap_eV": 5.48, "stable_charges": [1, -1], "further_charges_may_be_stable": true, "transition_levels": [{"charges": "+1/-1", "above_valence_band_eV": 0.65, "below_conduction_band_eV": 4.82}]}}, "DD-RSH-CAM": {"method": {"name": "DD-RSH-CAM supercell at one k-point, with the atoms relaxed from where r²SCAN left them after a search in PBEsol, and corrected for its size", "program": "Our DFT code, after the semilocal runs in VASP 6.6.1, with our own scripts for the search, the relaxations and the size correction", "known_error": "As it's run here, 20 levels of single acceptors were 0.53 eV from measured ones on average, or 122% of their mean depth, and mostly too deep. We count that as a miss. It gave no value for 4 more, which may be the harder ones. The tests of the method as it's run here weren't blind: the calculation, and our rules for which values count, were refined after results on those cases had been seen, though nothing was fitted to them. Localised holes have come out over 1 eV too deep, which for Li in MgO is over 150% of the measured depth."}, "values": {"host_band_gap_eV": 6.42, "stable_charges": [1, 0, -1], "transition_levels": [{"charges": "+1/0", "above_valence_band_eV": 1.29, "below_conduction_band_eV": 5.12}, {"charges": "0/-1", "above_valence_band_eV": 1.45, "below_conduction_band_eV": 4.97}], "capture_of_a_carrier": {"charge_before": 0, "captures": "electron", "zero_phonon_line_eV": 4.97, "relaxation_energy_eV": 1.38, "mean_phonon_energy_meV": 65, "huang_rhys_factor": 21.3, "classical_barrier_to_nonradiative_capture_eV": 2.34, "emission_peak_if_radiative_eV": 3.59, "emission_width_at_300_K_eV": 0.76}, "further_charges_may_be_stable": true}}}, "formation_energy_from_the_elements_in_mid_gap": {"about": "The guest comes from its element at 0 K, and any atom that it replaces returns to its own, so no compound limits their chemical potentials. The Fermi level is in the middle of HSE06's gap, and each method has its own lowest charge there. The elements have r²SCAN's structures and magnetic orders in each method, but for weak moments and moves worth under 0.05 eV, and any change that r²SCAN found in a larger supercell is added in each. Unless it's noted otherwise, the r²SCAN and rev-vdW-DF2 values are VASP's, shifted by our DFT code's difference from it on single points in r²SCAN. The HSE06 value comes from the same code and supercells as its levels, with no dispersion forces. The rev-vdW-DF2 value comes from single points in VASP on r²SCAN's structures and spins, at each charge within 0.5 eV of the lowest in r²SCAN. HSE06's and rev-vdW-DF2's formation energies haven't been checked against measurements. HSE06's value rests on elemental La, and a hybrid is poorly suited to a metal with partly filled d bands.", "r²SCAN": {"program": "VASP, shifted towards our DFT code", "charge": -1, "energy_eV": 5.44}, "HSE06": {"program": "our DFT code", "charge": -1, "energy_eV": 5.1, "by_charge_with_fermi_level_at_valence_band_top_eV": {"+1": 6.53, "−1": 7.84}}, "rev-vdW-DF2": {"program": "VASP, shifted towards our DFT code", "charge": -1, "energy_eV": 5.15}, "agreement": {"on_the_sign": "they agree", "spread_eV": 0.34, "spread_as_percent_of_the_mean_size": 7}}, "explaining_quantities": {"about": "These are for the first supercell, and the charges that came out stable, except those whose energy is only an estimate. Each functional relaxes from the last one's structure, and stops once it's predicted to gain under 8 meV more (16 in r²SCAN, after its first step), so distances may be a few hundredths of an Å off its own minimum, or still the last one's. One k-point can split bonds that should be equal, by as much as 6% for a soft centre in a narrow gap, and so a splitting of that size doesn't show a real distortion. A guest's move off its site may be false too. Orbitals are Kohn–Sham ones at the supercell's one k-point, which misses the band edges, and count from that functional's own valence-band top with no correction for the cell's charge, so they aren't transition levels. The nearest atoms needn't all be bonded.", "host_band_edges_on_r²SCAN's_structure_with_the_mean_potentials_aligned": {"r²SCAN": {"valence_band_top_eV": 0.0, "conduction_band_bottom_eV": 4.39}, "HSE06": {"valence_band_top_eV": -0.78, "conduction_band_bottom_eV": 4.54}}, "host_static_permittivity_in_r²SCAN_principal_values": [26.1, 26.1, 29.2], "r²SCAN": {"moments_and_shares": "within VASP's atomic spheres", "nearest_atoms_of_the_replaced_atom_Å": {"O": [2.52, 2.52, 2.52, 2.68, 2.68, 2.68, 2.68, 2.68, 2.68, 2.84, 2.85, 2.85]}, "by_charge": {"+1": {"nearest_atoms_Å": {"O": [1.66, 1.67, 1.69, 1.83, 2.47, 2.75, 2.96], "Al": [2.47, 2.51, 3.16, 3.18], "La": [2.92]}, "guest_off_its_site_Å": 1.2, "largest_move_of_a_host_atom_Å": 1.41, "the_cell's_moment_μB": 0, "highest_filled_orbital": {"eV": -0.1, "percent_on_the_guest": 0}, "lowest_empty_orbital": {"eV": 3.48, "percent_on_the_guest": 0}}, "0": {"nearest_atoms_Å": {"O": [1.56, 1.57, 1.6, 2.81, 2.86, 2.87, 3.31], "Al": [2.47, 2.48, 3.05, 3.06], "La": [2.74]}, "guest_off_its_site_Å": 1.38, "largest_move_of_a_host_atom_Å": 0.46, "percent_of_the_trapped_carrier_on_the_guest": 0}, "-1": {"nearest_atoms_Å": {"O": [1.57, 1.57, 1.6, 2.84, 2.85, 2.86, 3.33], "Al": [2.47, 2.48, 3.08, 3.08], "La": [2.77]}, "guest_off_its_site_Å": 1.35, "largest_move_of_a_host_atom_Å": 0.46, "the_cell's_moment_μB": 0, "highest_filled_orbital": {"eV": 0.0, "percent_on_the_guest": 0}, "lowest_empty_orbital": {"eV": 4.79, "percent_on_the_guest": 0}}}}, "HSE06": {"moments_and_shares": "Hirshfeld's and Voronoi's, in our DFT code", "nearest_atoms_of_the_replaced_atom_Å": {"O": [2.49, 2.49, 2.5, 2.68, 2.68, 2.69, 2.69, 2.69, 2.69, 2.86, 2.88, 2.88]}, "by_charge": {"+1": {"nearest_atoms_Å": {"O": [1.66, 1.69, 1.81, 2.46, 2.77, 2.98], "Al": [2.47, 2.51, 3.16, 3.18], "La": [2.92]}, "guest_off_its_site_Å": 1.21, "largest_move_of_a_host_atom_Å": 1.43, "the_cell's_moment_μB": 0, "highest_filled_orbital": {"eV": -0.1, "percent_on_the_guest": 0}, "lowest_empty_orbital": {"eV": 5.43, "percent_on_the_guest": 1}}, "-1": {"nearest_atoms_Å": {"O": [1.55, 1.56, 1.6, 2.85, 2.87, 2.88, 3.3], "Al": [2.47, 2.48, 3.08, 3.08], "La": [2.75]}, "guest_off_its_site_Å": 1.38, "largest_move_of_a_host_atom_Å": 0.46, "the_cell's_moment_μB": 0, "highest_filled_orbital": {"eV": -0.02, "percent_on_the_guest": 0}, "lowest_empty_orbital": {"eV": 5.9, "percent_on_the_guest": 0}}}}, "DD-RSH-CAM": {"moments_and_shares": "Hirshfeld's and Voronoi's, in our DFT code", "nearest_atoms_of_the_replaced_atom_Å": {"O": [2.5, 2.51, 2.51, 2.68, 2.68, 2.68, 2.69, 2.69, 2.69, 2.86, 2.86, 2.87]}, "by_charge": {"+1": {"nearest_atoms_Å": {"O": [1.67, 1.82, 2.47, 2.78, 2.98], "Al": [2.45, 2.5, 3.16, 3.18], "La": [2.9]}, "guest_off_its_site_Å": 1.23, "largest_move_of_a_host_atom_Å": 1.45, "the_cell's_moment_μB": 0, "highest_filled_orbital": {"eV": -0.11, "percent_on_the_guest": 0}, "lowest_empty_orbital": {"eV": 6.78, "percent_on_the_guest": 1}}, "0": {"nearest_atoms_Å": {"O": [1.55, 1.55, 1.57, 2.82, 2.91, 2.91, 3.26], "Al": [2.46, 2.47, 3.05, 3.06], "La": [2.73]}, "guest_off_its_site_Å": 1.41, "largest_move_of_a_host_atom_Å": 0.45, "the_cell's_moment_μB": 1, "moment_on_the_guest_μB": 0.0, "highest_filled_orbital": {"eV": -0.08, "percent_on_the_guest": 0}, "lowest_empty_orbital": {"percent_on_the_guest": 1}}, "-1": {"nearest_atoms_Å": {"O": [1.54, 1.55, 1.58, 2.86, 2.86, 2.88, 3.28], "Al": [2.46, 2.47, 3.07, 3.08], "La": [2.73]}, "guest_off_its_site_Å": 1.41, "largest_move_of_a_host_atom_Å": 0.46, "the_cell's_moment_μB": 0, "highest_filled_orbital": {"eV": -0.04, "percent_on_the_guest": 0}, "lowest_empty_orbital": {"eV": 6.93, "percent_on_the_guest": 0}}}}}, "structure": {"host": {"relaxed_in": "r²SCAN", "relaxed_by": "our DFT code", "cell": {"a": 5.369, "c": 13.111}, "sites": [["La", "6a", 0, 0, 0.25], ["Al", "6b", 0, 0, 0], ["O", "18e", 0.47, 0, 0.25]], "starting_structure": "a measured one from the Crystallography Open Database"}, "defect_in_r²SCAN": {"supercell_vectors_Å": [[-5.369, 3.1, 8.74], [-5.369, -3.1, -8.74], [0.0, -6.199, 8.74]], "the_16_nearest_atoms_from_the_guest_by_charge_Å": {"+1": [["O", -0.83, -1.2, -0.79], ["O", -0.9, 1.08, 0.89], ["O", 0.51, -0.96, 1.3], ["O", 1.67, 0.74, -0.18], ["Al", 0.25, 0.61, 2.38], ["O", 1.64, 1.44, 1.17], ["Al", 0.33, -2.49, 0.12], ["O", 1.75, -1.86, -1.0], ["La", -2.46, -0.95, 1.26], ["O", -2.61, 0.78, -1.14], ["Al", -2.32, 2.15, 0.07], ["Al", -2.3, -0.82, -2.03], ["La", 3.02, -0.97, 1.25], ["O", -1.11, 3.08, -1.0], ["O", -1.12, -0.1, -3.28], ["O", -1.09, -0.19, 3.32]], "0": [["O", -0.67, 1.12, -0.86], ["O", 1.35, -0.03, 0.79], ["O", -1.09, -0.31, 1.12], ["Al", 0.35, -0.91, 2.27], ["Al", -2.38, 0.67, 0.05], ["La", 0.36, 2.41, 1.25], ["O", 1.94, 1.62, -1.23], ["O", 0.4, -2.52, 1.3], ["O", -2.53, -0.85, -1.07], ["Al", 0.39, 2.17, -2.11], ["Al", 2.98, 0.67, 0.0], ["O", 0.31, 0.74, 3.21], ["O", -2.19, 2.19, 1.16], ["O", -0.89, -3.03, -1.05], ["O", 3.16, -0.84, -1.09], ["O", 0.42, 0.76, -3.34]], "-1": [["O", 1.35, 0.0, 0.8], ["O", -0.66, 1.14, -0.86], ["O", -1.09, -0.27, 1.14], ["Al", 0.36, -0.88, 2.28], ["Al", -2.38, 0.71, 0.06], ["La", 0.38, 2.44, 1.25], ["O", 0.39, -2.49, 1.3], ["O", 1.96, 1.67, -1.22], ["O", -2.54, -0.83, -1.03], ["Al", 2.99, 0.72, 0.01], ["Al", 0.4, 2.21, -2.1], ["O", -2.18, 2.24, 1.15], ["O", 0.32, 0.77, 3.23], ["O", -0.95, -3.11, -1.04], ["O", 3.16, -0.81, -1.07], ["O", 0.44, 0.79, -3.33]]}}}, "notes": {"on all the methods": ["Charges from +1 to −1 were calculated, in a supercell of 80 atoms whose images lie 10.7 Å apart. There, at one mean-value k-point, away from Γ, VASP relaxed 42 defect structures with PBEsol, and then, with r²SCAN, the best at each charge that the defect held. A relaxation stops, often at its first step in the second functional, once it is predicted to gain under 4 meV more in the first or 8 meV in the second (16 after its first step), and that gain is counted. One that runs out of steps may have up to 50 meV left. The size correction (after Kumagai and Oba) uses a static permittivity of 26 to 29 by axis. Of the structures in PBEsol, 24 began from random distortions, at charges of +1 and −1, and twelve of these came to no usable end. Where PBEsol left other forms near the best there, the lowest few were relaxed in r²SCAN too. Last, four in PBEsol began from the best structure of a nearby charge. That stage found no clearly lower state that is counted.", "With r²SCAN, VASP also ran the states that are stable or nearly so in a larger supercell, of 200 atoms whose images lie 14.2 Å apart, but not every run there finished and came to rest. So they all keep the first cell's energies.", "Much of the conduction-band bottom lies on La, whose 4f levels r²SCAN misplaces, so the defect's levels are less sure than usual.", "This Be has no valence electron left to give once the defect's charge is −1, so at +1 the further holes are on the host's atoms.", "Only the nearest neighbours are listed, so longer bonds may be left out.", "Every value leaves out spin–orbit coupling, which in r²SCAN hardly changes the host's gap.", "The host was relaxed with its symmetry kept. On a coarser k-mesh that both codes took, VASP's gap with the supercell's PAW files differs from our DFT code's in HSE06 by +0.005 eV (+0.1%), and in DD-RSH-CAM by +0.012 eV (+0.2%).", "DD-RSH-CAM's share of exact exchange comes from the electronic permittivity in r²SCAN, and wasn't made self-consistent. Fitted to the screening in the random-phase approximation on r²SCAN's bands, its inverse range is 1.53 Å⁻¹.", "The search can still miss a lower structure. In 91 settled defects of a random sample, twelve further random starting structures at each charge that they held lowered the least energy at some Fermi level by over 0.1 eV in 11, in r²SCAN's first supercell. The median of those falls was 0.4 eV (17% of the gap), and the largest 1.9 eV. Counting unstable charges too, 27 of 424 states fell by over 0.1 eV. This record's values include no such further random structures.", "To scale any error here, 0.1 eV is 1.9% of this crystal's gap in HSE06. The tests and other runs of ours that the methods' notes cite mostly used earlier builds of the programs."], "on r²SCAN": ["Aligned by the mean electrostatic potential, HSE06's valence-band top lies 0.78 eV below r²SCAN's, and its conduction-band bottom 0.14 eV above r²SCAN's, whose gap is 4.39 eV with the supercell's settings. Unless it is said below, a deep level stays put while those edges move, so its depth changes by that edge's shift.", "The level (+1/0) isn't settled, since if the localised hole comes out too deep, it comes out too near the valence band. The crossing (+1/−1) doesn't depend on that, and lies 0.54 eV above the valence-band top. At the level (0/−1) the hole is localised on a single O (one with 2 Al and 3 La neighbours). Its energy is taken from the orbital that it empties, in the distorted cell with that orbital filled, since r²SCAN would spread it out, and moves with the valence-band top from r²SCAN to HSE06.", "At a charge of −1, it has 6 O at 1.57 to 2.86 Å, where La had 12 O at 2.52 to 2.85 Å (of which 6 O are now 3.42 to 4.03 Å away), and lies 1.4 Å off the site. At a charge of +1, it has 7 O at 1.66 to 2.96 Å, where La had 12 O at 2.52 to 2.85 Å (of which 5 O are now 3.42 to 3.92 Å away), and lies 1.2 Å off the site, and one O atom has moved 1.4 Å towards the defect's site, and two O have formed a bond of 1.52 Å. At a charge of 0 the defect has the localised hole. 68% of its orbital is on one O. The O's 2 bonds to Al, of 1.87 Å, lengthen by 0.07 Å, and its 3 bonds to La, of 2.56 to 2.71 Å, lengthen by between 0.08 and 0.22 Å.", "At a charge of 0 the defect can capture an electron from the conduction-band bottom, which frees 4.41 eV. The atoms then move, by 2.5 amu^½ Å in mass-weighted distance, and give 1.05 eV to phonons, so the emission peaks at 3.36 eV. Of that relaxation, 0.38 eV is the correction for the cell's size, mostly for the ions' polarisation beyond it. The motion and its forces are only those within the cell. By the forces that set off that motion, the phonons' mean energy is 62 meV, and so the Huang–Rhys factor is 17. That makes the band 0.60 eV wide at half its height in the cold, and 0.66 eV at 300 K. The two states' parabolas cross 2.7 eV up, which is the classical barrier to capture without light. Any error in HSE06's gap passes into these energies. Stiff modes rule the phonons' mean energy, so the Huang–Rhys factor is a lower bound. In our tests of an earlier version of this method in GaN, emission peaks were 0.15 to 0.9 eV too low, or 4 to 26% of its gap.", "By this method a hole also traps itself in the perfect crystal, by 0.36 eV, so no more than the rest of its depth binds it to the defect.", "These numbers aren't settled, and are only for information. Counted from the valence-band top, the runs put the level (+1/0) at 0.17 eV.", "O₂ is taken as no richer than at 1000 K and 1 bar, and all else is at 0 K. With the Fermi level less than 0.44 eV below the conduction-band bottom its energy is below zero, so it would form until it had pushed the Fermi level back.", "HSE06 often makes so wide a gap too narrow, by a few tenths of an eV or, in the widest, by over 2 eV, so levels may lie further from one edge or both than is given, and one just inside the true gap may be missed. The edges' error also passes into the formation energies of charged states, and of those with a shallow or localised carrier.", "The search didn't go past a charge of +1, at which two O are bonded to each other. Such a state can often take a further hole, so a higher charge may be stable.", "The chemical potentials rest on energies at 0 K in r²SCAN, by our DFT code, of the elements, the host and any competing phases, each relaxed within its symmetry and searched for lower magnetic states in small cells. Those phases were picked from lists of known and predicted crystals by earlier calculations and learned potentials' estimates, so one may have been missed. Unmeasured cells that seem to be only the host with a little of the guest weren't counted.", "Between the charges +1 and −1 this Be's Bader charge changes by only 0.01 e, so the carriers that make that difference probably lie mostly on the host's atoms."], "on HSE06": ["Our DFT code then relaxed the perfect cell and five of the defect's structures in HSE06, on the same lattice. The perfect cell's atoms moved by up to 0.03 Å, which gained 0.03 eV, and the defect's structures were given the same moves beforehand. The valence-band top and the gap of 5.48 eV are HSE06's by our DFT code for the crystal's own cell, whose atoms were relaxed likewise, but on a k-mesh and with its symmetry kept. That widened the gap by 0.16 eV.", "At each structure's end our DFT code searched for a lower electronic state, with the net spin free. The atoms were held in that search, so it can miss a state that is lower only once they have moved. For the states that count it found none more than 0.03 eV lower.", "At a charge of 0 the defect was also relaxed from the structure and spin that it has in DD-RSH-CAM, which gave the state that counts, whose gain on relaxing is from there.", "As the Fermi level rises through the gap, the defect's charge goes from +1 to −1. (+1/−1) lies 0.65 eV above the valence-band top and 4.82 eV below the conduction-band bottom. It takes more than one electron at once, but there the charge 0 lies 0.08 eV higher, so near that a negative U isn't shown.", "Counting from the valence-band top, the study from r²SCAN's energies, in HSE06's gap of 5.32 eV on r²SCAN's structure, has (+1/0) unsettled at 0.17 eV; (0/−1) at 0.91 eV. That study's energy at a charge of 0 isn't plain r²SCAN's, whose self-interaction tends to spread a carrier. The trapped hole's energy is taken from its orbital, as calculated in the same structure without that carrier.", "At a charge of −1, it has 6 O at 1.55 to 2.88 Å, where La had 12 O at 2.49 to 2.87 Å (of which 6 O are now 3.43 to 4.07 Å away), and lies 1.4 Å off the site.", "The defect's own relaxation in HSE06 gained 0.06 eV at +1, 0.03 eV at 0 and 0.02 eV at −1. With self-interaction taken out, the study in r²SCAN traps a hole 0.91 eV from the valence-band top, at a charge of 0. Methods can differ by half an eV or more on such a carrier, even on one structure.", "The following capture's numbers are only for information, and aren't settled, since one of its two states isn't counted as stable. At a charge of 0 the defect can capture an electron from the conduction-band bottom, which frees 4.90 eV. Of that relaxation, 0.39 eV is the correction for the cell's size, mostly for the ions' polarisation beyond it. The motion and its forces are only those within the cell. By the forces that set off that motion, the phonons' mean energy is 66 meV, and so the Huang–Rhys factor is 17. That makes the band 0.64 eV wide at half its height in the cold, and 0.69 eV at 300 K. The two states' parabolas cross 3.2 eV up, which is the classical barrier to capture without light. Any error in HSE06's gap passes into these energies. This capture is at the level (0/−1), 0.58 eV above the valence-band top and 4.90 eV below the conduction-band bottom. That isn't among the levels above, since the state at a charge of 0 misses being stable by 0.08 eV where it comes nearest. In that state, with one unpaired electron and 71% of the atoms' spin on one O, it has 5 O at 1.55 to 2.91 Å, where La had 12 O at 2.49 to 2.87 Å (of which 7 O are now 2.90 to 4.11 Å away), and lies 1.4 Å off the site.", "HSE06 often makes so wide a gap too narrow, by a few tenths of an eV or, in the widest, by over 2 eV, so levels may lie further from one edge or both than is given, and one just inside the true gap may be missed."], "on DD-RSH-CAM": ["Our DFT code then relaxed the perfect cell and four of the defect's structures in DD-RSH-CAM, on the same lattice. The perfect cell's atoms moved by up to 0.02 Å, which gained 0.02 eV, and the defect's structures were given the same moves beforehand. The valence-band top and the gap of 6.42 eV are DD-RSH-CAM's by our DFT code for the crystal's own cell, whose atoms were relaxed likewise, but on a k-mesh and with its symmetry kept. That widened the gap by 0.10 eV. DD-RSH-CAM's share of exact exchange falls from 100% at short range to 23% at long range, which is the inverse of the crystal's electronic permittivity, and is half way between at 0.3 Å.", "At each structure's end our DFT code searched for a lower electronic state, with the net spin free. The atoms were held in that search, so it can miss a state that is lower only once they have moved. For the states that count it found none more than 0.03 eV lower.", "As the Fermi level rises through the gap, the defect's charge goes from +1 to 0, then −1. (+1/0) lies 1.29 eV above the valence-band top and 5.12 eV below the conduction-band bottom. (0/−1) lies 1.45 eV above the valence-band top and 4.97 eV below the conduction-band bottom.", "Counting from the valence-band top, the study from r²SCAN's energies, in HSE06's gap of 5.3 eV, has (+1/0) unsettled at 0.17 eV; (0/−1) at 0.91 eV. That puts (0/−1) 4.41 eV below HSE06's conduction-band bottom. That study's energy at a charge of 0 isn't plain r²SCAN's, whose self-interaction tends to spread a carrier. The trapped hole's energy is taken from its orbital, as calculated in the same structure without that carrier.", "At a charge of −1, it has 6 O at 1.54 to 2.88 Å, where La had 12 O at 2.51 to 2.86 Å (of which 6 O are now 3.46 to 4.11 Å away), and lies 1.4 Å off the site. At a charge of 0, with one unpaired electron and 81% of the atoms' spin on one O, it has 5 O at 1.55 to 2.91 Å, where La had 12 O at 2.51 to 2.86 Å (of which 7 O are now 2.91 to 4.13 Å away), and lies 1.4 Å off the site.", "The defect's own relaxation in DD-RSH-CAM gained 0.09 eV at +1, 0.51 eV at 0 and 0.04 eV at −1. With self-interaction taken out, the study in r²SCAN traps a hole 0.91 eV from the valence-band top, at a charge of 0. Methods can differ by half an eV or more on such a carrier, even on one structure.", "At a charge of 0 the defect can capture an electron from the conduction-band bottom, which frees 4.97 eV. The atoms then move, by 2.9 amu^½ Å in mass-weighted distance, and give 1.38 eV to phonons, so the emission peaks at 3.59 eV. Of that relaxation, 0.41 eV is the correction for the cell's size, mostly for the ions' polarisation beyond it. The motion and its forces are only those within the cell. By the forces that set off that motion, the phonons' mean energy is 65 meV, and so the Huang–Rhys factor is 21. That makes the band 0.70 eV wide at half its height in the cold, and 0.76 eV at 300 K. The two states' parabolas cross 2.3 eV up, which is the classical barrier to capture without light. Any error in DD-RSH-CAM's gap passes into these energies. Stiff modes rule the phonons' mean energy, so the Huang–Rhys factor is a lower bound. This hybrid's light, as it's calculated here, wasn't checked against measurement.", "The charge 0 is stable by only 0.08 eV, which is within this method's error, so it may not be stable at all. In the study in r²SCAN, the last hole at a charge of +1 is bound hardly more deeply, if at all, than one that traps itself in the perfect crystal, which gains 0.36 eV with its self-interaction avoided. So it may belong or pass to the host, and that charge may not be stable. In our tests on oxides of Zn, Cd or main-group metals, DD-RSH-CAM's gap was usually wider than the measured one, in nine of them by 0.7 eV on average. So this gap may be too wide, and levels may lie nearer one edge or both than is given.", "The search didn't go past a charge of +1, at which two O are bonded to each other. Such a state can often take a further hole, so a higher charge may be stable.", "The search can miss holes that are trapped on separate anions, and the hybrid was given a further start for them only where its notes say so, on one choice of atoms. So a state with several holes may lie lower than any here, by some tenths of an eV or more, which would move or add levels on the valence band's side."]}, "run_times": ["HSE06 single point, with a search for lower states, in our DFT code, 2 runs (80 atoms): 165 to 240 s each on 8 vCPUs (AMD EPYC, Intel Xeon).", "HSE06 relaxation, with a search for lower states, in our DFT code, 7 runs (80 atoms): 300 to 3,798 s each on 8 vCPUs (AMD EPYC, Intel Xeon).", "HSE06 band edges of the host in our DFT code (10 atoms): 9 s on 16 vCPUs (AMD EPYC).", "HSE06 relaxation of the host's own cell in our DFT code (10 atoms): 35 s on 8 vCPUs (Intel Xeon).", "HSE06 band edges of the host in our DFT code (10 atoms): 36 s on 8 vCPUs (Intel Xeon).", "DD-RSH-CAM single point, with a search for lower states, in our DFT code, 2 runs (80 atoms): 349 to 403 s each on 8 vCPUs (AMD EPYC, Intel Xeon).", "DD-RSH-CAM relaxation, with a search for lower states, in our DFT code, 6 runs (80 atoms): 354 to 4,967 s each on 8 vCPUs (AMD EPYC, Intel Xeon).", "DD-RSH-CAM band edges of the host in our DFT code (10 atoms): 19 s on 16 vCPUs (AMD EPYC).", "DD-RSH-CAM relaxation of the host's own cell in our DFT code (10 atoms): 54 s on 8 vCPUs (Intel Xeon).", "DD-RSH-CAM band edges of the host in our DFT code (10 atoms): 38 s on 8 vCPUs (AMD EPYC).", "HSE06 single point of a reference in our DFT code, 2 runs (2 to 4 atoms): 10 to 67 s each on 8 vCPUs (AMD EPYC).", "r²SCAN single point, with a search for lower states, in our DFT code, 4 runs (80 atoms): 42 to 198 s each on 8 vCPUs (AMD EPYC, Intel Xeon).", "r²SCAN single point of a reference in our DFT code, 2 runs (2 to 4 atoms): 3 to 5 s each on 8 vCPUs (AMD EPYC)."]}